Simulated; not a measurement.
{"formula": "PtS", "space_group": "P4_2/mmc", "property": "relaxed structure and ground state", "method": {"name": "SCAN", "program": "VASP 6.6.1", "in_general": "The crystal is relaxed with density functional theory in VASP, a plane-wave PAW code, using SCAN, a meta-GGA functional, with spin. DFT starts from a learned potential's guess (PET-MAD or PET-OMat) where that lies near the starting structure, and from the starting structure too where the guess goes far. A few collinear magnetic orders are tried wherever a moment survives, and the relaxation keeps the starting symmetry unless such an order lowers it. All this is at 0 K, for perfectly ordered crystals, without zero-point energy, spin–orbit coupling, a Hubbard U or long-range dispersion forces. VASP gives the energies, forces and stresses, and our own optimiser moves the atoms and the cell, with the stress corrected for the finite cutoff."}, "values": {"volume_Å3_per_atom": 18.35, "density_g_per_cm3": 10.28, "formation_energy_eV_per_atom": -0.584, "band_gap_eV": 0.82, "least_direct_gap_eV": 0.88, "magnetic_order": "none"}, "structure": {"cell": {"a": 3.474, "c": 6.081}, "sites": [["Pt", "2c", 0, 0.5, 0], ["S", "2e", 0, 0, 0.25]], "relaxed_in": "SCAN", "starting_structure": "a measured one from the Crystallography Open Database", "before_relaxation": {"space_group": "P4_2/mmc", "cell": {"a": 3.47, "c": 6.1}, "sites": [["Pt", "2c", 0, 0.5, 0], ["S", "2e", 0, 0, 0.25]]}}, "measured": ["Measured at an unlisted temperature: a = 3.470 Å and c = 6.100 Å (Bannister, Mineralogical Magazine and Journal of the Mineralogical Society, 1932; COD 1011334). Cells that old were often given in kX units, and so may be 0.2% too short. The relaxed volume is 0.1% smaller."], "notes_on_the_results": {"notes": ["Relaxed PtS: space group P4_2/mmc, 4 atoms in the primitive cell, 18.35 Å³ per atom, 10.28 g/cm³", "Neighbours: Pt has 4 S at 2.31 Å [PtS₄ square, angles 82 to 98°]. S has 4 Pt at 2.31 Å. The shortest Pt–Pt distance is 3.47 Å.", "Formation energy: −0.584 eV per atom, from fcc Pt (space group Fm-3m, ferromagnetic in SCAN, unlike the real metal) and orthorhombic S₈ (space group Fddd).", "Magnetism: no moments survive from a start with parallel spins.", "Band gap (SCAN): 0.82 eV, indirect, from M to a point near k = (0.26, 0, 0.5). The least direct gap is 0.88 eV, at M. Here k is in the reciprocal axes of the conventional cell."]}, "run_times": {"this_calculation": ["VASP, SCAN single point, 3 runs (4 atoms): from 32 s (294 k-points) to 47 s (64 k-points, spin-polarised, light settings) on 4 vCPUs, summing to 1.9 min.", "The learned potential PET-OMat, finite-difference Hessian to precondition DFT's relaxation (4 atoms): 10 s on 4 vCPUs (AMD EPYC).", "VASP, SCAN relaxation (4 atoms, 128 k-points, 4 steps): 98 s on 4 vCPUs (AMD EPYC).", "VASP, SCAN single point with band energies (4 atoms, 294 k-points, bands at 184 k-points): 2.2 min on 4 vCPUs (AMD EPYC).", "Together these used 23 vCPU-minutes."]}}